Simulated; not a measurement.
{"formula": "K4RuO4", "space_group": "I4/m", "property": "a calculation that gave no result", "of": {"calculation": "magnetocrystalline anisotropy", "settings": {"functional": "r2SCAN", "self-consistent": false}}, "method": {"name": "magnetocrystalline anisotropy, for the crystal as relaxed in r²SCAN", "program": "dft"}, "notes": ["The remaining notes are on the crystal's structure and ground state.", "r²SCAN can choose the wrong magnetic order, or give one to a crystal that really has none."], "caution": "The crystal's structure or ground state is in some doubt; see the notes after the results.", "structure": {"cell": {"a": 7.771, "c": 5.388}, "sites": [["K", "8h", 0.2052, 0.4074, 0], ["Ru", "2a", 0, 0, 0], ["O", "8h", 0.0742, 0.7676, 0]], "relaxed_in": "r²SCAN", "starting_structure": "a calculated one, made by putting other elements into a structure from the Materials Project or the Crystallography Open Database and relaxing it with the learned potential PET-OMat"}, "ground_state": {"method": "r²SCAN", "program": "dft", "energy_above_hull_meV_per_atom": 0, "magnetic_order": "antiferromagnetic"}, "notes_on_the_results": {"notes": ["The anisotropy is not settled, since second variation couldn't be solved, and self-consistent runs alone aren't made for an order of so low a symmetry. The finest k-mesh has 60 points, with a smearing of 0.05 eV.", "The remaining notes are on the crystal's structure and ground state.", "Without a U, the gap in r²SCAN of a compound with moments on an open d shell can be several times too narrow.", "The ground state leaves out spin–orbit coupling, which is strong on Ru, and can change or remove the moments, and with them the order and any gap."]}, "run_times": {"this_calculation": ["r²SCAN single point with force-theorem magnetic anisotropy, stopped by an error (18 atoms, 60 k-points, spin-polarised): 71 s on 16 vCPUs (Intel Xeon).", "r²SCAN single point (18 atoms, 60 k-points, spin-polarised): 14 s on 16 vCPUs (AMD EPYC).", "pymatgen, Ewald sums of magnetic dipoles: 1 s on 4 vCPUs (AMD EPYC).", "Together these used 23 vCPU-minutes."]}}